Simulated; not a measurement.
{"series": "La on Y's site in different crystals", "what_changes": "the host, in order of its band gap", "about": "These values are gathered from the members' own records, and the series may have further members that aren't given here. A pair of members is compared in the methods that have both. The methods disagree on it if two put it in opposite orders, each by more than any stated margin, and it's otherwise too close to tell if one is within that margin. Signs are counted likewise. A percentage is null where the mean size is within the margin. Agreement between methods doesn't show that they're right.", "quantities": [{"quantity": "the acceptor level, at which it turns negative, in eV above the valence-band top", "methods_and_checks": ["Each member is one guest atom in a supercell at one k-point, corrected for the cell's size, and usually by a larger cell in r²SCAN, which in narrow gaps has four. With VASP its structures were searched for in PBEsol and relaxed in r²SCAN, with rVV10 where that is named. The hybrids HSE06 and DD-RSH-CAM, in our DFT code, start mainly from those and from each other's, and r²SCAN's levels are set against HSE06's band edges, so the three aren't independent. Spin–orbit coupling is left out. Where an element has several sites, members may be on different ones. A value that isn't settled is left out, and the members' own records have further doubts. On 104 measured levels r²SCAN was 14% of the gap off on average, which passed our mark. It missed on 3d metals on a site and in Ge. On 105 measured levels HSE06 was 13% of the gap off on average, which passed our mark. It missed on 3d metals on a site, on interstitials and in Ge. On 98 measured levels DD-RSH-CAM was 16% of the gap off on average, which passed our mark. It missed on 3d metals on a site, on interstitials, in Ge, on single acceptors, on interstitial hydrogen and on 3d metals. The tests of the method as it's run here weren't blind: the calculation, and our rules for which values count, were refined after results on those cases had been seen, though nothing was fitted to them. In earlier blind tests against measurement, all three passed our mark on hydrogen and missed it on single donors, and r²SCAN passed it on 3d metals and missed it on single acceptors. A level in the gap is never negative, so the tally of signs says nothing here."], "members": [{"member": "YAl3N4 (Cm)", "note": "None was found in each method."}, {"member": "Y2O3 (Ia-3)", "r²SCAN": 5.29, "HSE06": 5.33, "DD-RSH-CAM": 6.36}, {"member": "Y3Al5O12 (Ia-3d)", "note": "It has no larger supercell.", "r²SCAN": 6.17, "HSE06": 6.2, "DD-RSH-CAM": 7.46}, {"member": "YOF (R-3m)", "r²SCAN": 6.08, "HSE06": 6.15, "DD-RSH-CAM": 7.42}], "agreement": {"margin": 0.05, "all methods": {"on_each_member's_sign": {"agree": 3, "disagree": 0}, "on_each_pair's_order": {"agree": 2, "disagree": 0, "too_close_to_tell": 1}}, "HSE06 against r²SCAN": {"on_each_member's_sign": {"agree": 3, "disagree": 0}, "on_each_pair's_order": {"agree": 2, "disagree": 0, "too_close_to_tell": 1}, "mean_difference": 0.0467, "mean_absolute_difference_as_percent_of_the_mean_size": 0.8, "mean_absolute_difference_in_changes_between_members_as_percent_of_their_mean_size": 4.5}, "DD-RSH-CAM against r²SCAN": {"on_each_member's_sign": {"agree": 3, "disagree": 0}, "on_each_pair's_order": {"agree": 2, "disagree": 0, "too_close_to_tell": 1}, "mean_difference": 1.23, "mean_absolute_difference_as_percent_of_the_mean_size": 21.1, "mean_absolute_difference_in_changes_between_members_as_percent_of_their_mean_size": 30.7}}}, {"quantity": "formation energy from the elements at 0 K, with the Fermi level in mid-gap, in eV", "methods_and_checks": ["The guest comes from its element at 0 K, and any atom that it replaces returns to its own, so no compound limits their chemical potentials. The Fermi level is in the middle of HSE06's gap, and each method has its own lowest charge there. The elements have r²SCAN's structures and magnetic orders in each method, but for weak moments and moves worth under 0.05 eV, and any change that r²SCAN found in a larger supercell is added in each. Unless it's noted otherwise, the r²SCAN and rev-vdW-DF2 values are VASP's, shifted by our DFT code's difference from it on single points in r²SCAN. The HSE06 value comes from the same code and supercells as its levels, with no dispersion forces. The rev-vdW-DF2 value comes from single points in VASP on r²SCAN's structures and spins, at each charge within 0.5 eV of the lowest in r²SCAN. HSE06's and rev-vdW-DF2's formation energies haven't been checked against measurements."], "members": [{"member": "YAl3N4 (Cm)", "note": "HSE06's value rests on elemental La and Y, and a hybrid is poorly suited to a metal with partly filled d bands.", "r²SCAN": 1.81, "HSE06": 1.79, "rev-vdW-DF2": 1.8}, {"member": "Y2O3 (Ia-3)", "note": "HSE06's value rests on elemental La and Y, and a hybrid is poorly suited to a metal with partly filled d bands.", "r²SCAN": 0.8, "HSE06": 0.77, "rev-vdW-DF2": 0.75}, {"member": "Y3Al5O12 (Ia-3d)", "note": "HSE06's value rests on elemental La and Y, and a hybrid is poorly suited to a metal with partly filled d bands. It has no larger supercell.", "r²SCAN": 0.96, "HSE06": 0.92, "rev-vdW-DF2": 0.96}, {"member": "YOF (R-3m)", "note": "HSE06's value rests on elemental La and Y, and a hybrid is poorly suited to a metal with partly filled d bands.", "r²SCAN": 0.53, "HSE06": 0.5, "rev-vdW-DF2": 0.54}], "agreement": {"margin": 0.1, "all methods": {"on_each_member's_sign": {"agree": 4, "disagree": 0}, "on_each_pair's_order": {"agree": 6, "disagree": 0}}, "HSE06 against r²SCAN": {"on_each_member's_sign": {"agree": 4, "disagree": 0}, "on_each_pair's_order": {"agree": 6, "disagree": 0}, "mean_difference": -0.03, "mean_absolute_difference_as_percent_of_the_mean_size": 2.9, "mean_absolute_difference_in_changes_between_members_as_percent_of_their_mean_size": 1.5}, "rev-vdW-DF2 against r²SCAN": {"on_each_member's_sign": {"agree": 4, "disagree": 0}, "on_each_pair's_order": {"agree": 6, "disagree": 0}, "mean_difference": -0.0125, "mean_absolute_difference_as_percent_of_the_mean_size": 1.7, "mean_absolute_difference_in_changes_between_members_as_percent_of_their_mean_size": 4.8}}}]}